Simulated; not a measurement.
{"formula": "BaVWO6", "space_group": "C2", "property": "Bader charges", "method": {"name": "r²SCAN+U (U = 1 eV on V and 3 eV on W), with Bader's analysis of the density", "program": "our DFT code", "known_error": "In our tests on over 100 crystals, our DFT code's and VASP's mean charges of an element differed by 0.01 e in the median, and by about 0.3 e at most, in perchlorates, where our DFT code's match a calculation with all the electrons."}, "notes": ["A Bader charge is not an oxidation state: in a salt it's usually smaller, and in an alloy it also counts how the atoms share the space.", "Our own script averages the atoms' charges, and gives any maximum of the density on a bond between two like atoms of a non-metal or metalloid to those atoms.", "The values leave out spin–orbit coupling.", "The remaining notes are on the crystal's structure and ground state.", "r²SCAN+U can choose the wrong magnetic order, or give one to a crystal that really has none.", "A U can give moments to a compound with one d electron that really has none, as it does the metal SrVO₃, and VO₂, whose ions really pair."], "caution": "The crystal's structure or ground state is in some doubt; see the notes after the results.", "structure": {"cell": {"a": 5.1, "b": 9.128, "c": 5.693, "beta": 91.74}, "sites": [["Ba", "2a", 0, 0, 0], ["V", "2b", 0, 0.3397, 0.5], ["W", "2b", 0, 0.6646, 0.5], ["O", "4c", 0.1089, 0.5034, 0.3118], ["O", "4c", 0.2036, 0.8009, 0.3105], ["O", "4c", 0.2041, 0.1997, 0.302]], "relaxed_in": "r²SCAN+U (U = 1 eV on V and 3 eV on W)", "starting_structure": "a calculated one from the Alexandria database"}, "values": {"mean_charges_e": {"Ba": 1.72, "V": 2.22, "W": 3.19, "O": -1.19}, "mean_basin_volumes_Å3": {"Ba": 25.5, "V": 6.9, "W": 8.7, "O": 15.2}}, "ground_state": {"method": "r²SCAN+U", "program": "our DFT code", "energy_above_hull_meV_per_atom": 48, "magnetic_order": "ferromagnetic", "kind_of_order_is_decided_in_this_method": false}, "notes_on_the_results": {"notes": ["The remaining notes are on the crystal's structure and ground state.", "The magnetic order is undecided, since the lowest states are too close to rank with confidence."]}, "run_times": {"this_property": ["Our DFT code, r²SCAN+U single point with Bader charges (9 atoms, 320 k-points, spin-polarised): 30 s on 16 vCPUs (AMD EPYC)."]}}